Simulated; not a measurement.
{"formula": "Na2PaTi2S6", "space_group": "C2/m", "property": "Bader charges", "method": {"name": "r²SCAN, with Bader's analysis of the density", "program": "our DFT code", "known_error": "In our tests on over 100 crystals, our DFT code's and VASP's mean charges of an element differed by 0.01 e in the median, and by about 0.3 e at most, in perchlorates, where our DFT code's match a calculation with all the electrons."}, "notes": ["A Bader charge is not an oxidation state: in a salt it's usually smaller, and in an alloy it also counts how the atoms share the space.", "Our own script averages the atoms' charges, and gives any maximum of the density on a bond between two like atoms of a non-metal or metalloid to those atoms.", "Electrons between the atoms, as in an electride, count as an atom's unless the density has a maximum there.", "The values leave out spin–orbit coupling.", "The remaining notes are on the crystal's structure and ground state.", "Few compounds of Pa have been made, so a missing competing phase is likelier than usual.", "A partly filled 5f shell has several states in r²SCAN, and a calculation can end in one that is up to 0.1 eV per atom above the lowest, with another gap and another ranking of the magnetic orders.", "r²SCAN puts the filled 5f levels of protactinium too high and the empty ones too low, which can close a gap.", "Without a U, r²SCAN can turn an insulating sulfide or selenide with moments into a metal, as r²SCAN did GaV₄S₈ in our tests, though most such metals had no gap in HSE06 either.", "r²SCAN can give a metal moments that are too large, or that the real one lacks, and can choose the wrong order."], "caution": "The crystal's structure or ground state is in some doubt; see the notes after the results.", "structure": {"cell": {"a": 6.349, "b": 11.126, "c": 7.071, "beta": 107.45}, "sites": [["Na", "4g", 0, 0.1645, 0], ["Pa", "2c", 0, 0, 0.5], ["Ti", "4h", 0, 0.3328, 0.5], ["S", "4i", 0.2788, 0, 0.2853], ["S", "8j", 0.2439, 0.175, 0.7142]], "relaxed_in": "r²SCAN", "starting_structure": "a calculated one from the Alexandria database"}, "values": {"mean_charges_e": {"Na": 0.87, "Pa": 2.27, "Ti": 1.67, "S": -1.22}, "mean_basin_volumes_Å3": {"Na": 9.3, "Pa": 18.6, "Ti": 10.2, "S": 29.9}}, "ground_state": {"method": "r²SCAN", "program": "our DFT code", "energy_above_hull_meV_per_atom": 22, "magnetic_order": "antiferromagnetic", "kind_of_order_is_decided_in_this_method": false}, "notes_on_the_results": {"notes": ["The remaining notes are on the crystal's structure and ground state.", "The ground state's moments on protactinium are the spins alone, without the orbital moments that spin–orbit coupling brings. The real moments on protactinium, and their order, may be quite different, or they may vanish.", "The magnetic order is undecided, since the lowest states are too close to rank with confidence."]}, "run_times": {"this_property": ["Our DFT code, r²SCAN single point with Bader charges (22 atoms, 256 k-points, spin-polarised): 2.7 min on 16 vCPUs (Intel Xeon)."]}}